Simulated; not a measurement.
{"formula": "AgRe2O8", "space_group": "P-1", "property": "magnetic ordering temperature, exchange couplings and magnons", "method": {"name": "r²SCAN+rVV10 fit to collinear orders' energies, with a classical Monte Carlo", "program": "The DFT code and UppASD 6.0.2", "known_error": "Our tests had too few crystals with such spins to give its error."}, "notes": ["These values belong to the calculated collinear order, which may well not be the real one, and another order would have others.", "The couplings are from the energies of collinear orders, with the relaxed crystal held. 14 runs were made, in cells of up to 22 atoms. The k-meshes have 48 to 64 points.", "The model leaves out anisotropy, which can hold a collinear order against a small gain.", "The Curie–Weiss temperature is much rougher than an ordering temperature, and can have the wrong sign where couplings compete.", "A coupling's neighbours are the number of such pairs that an atom of its first site has, on average.", "With the same couplings, quantum spins S would have mean-field and Curie–Weiss temperatures (S + 1)/S times as large as these classical ones.", "The values leave out spin–orbit coupling.", "The remaining notes are on the crystal's structure and ground state.", "Without a U, the gap in r²SCAN+rVV10 of a compound with moments on an open d shell can be several times too narrow.", "r²SCAN+rVV10 can choose the wrong magnetic order, or give one to a crystal that really has none."], "caution": "Some of these results are doubtful; see the notes after them.", "structure": {"cell": {"a": 5.206, "b": 5.287, "c": 7.301, "alpha": 93.55, "beta": 91.26, "gamma": 115.86}, "sites": [["Ag", "1a", 0, 0, 0], ["Re", "2i", 0.3276, 0.6652, 0.2631], ["O", "2i", 0.0403, 0.3517, 0.174], ["O", "2i", 0.3042, 0.957, 0.1764], ["O", "2i", 0.3236, 0.6893, 0.4963], ["O", "2i", 0.3551, 0.3325, 0.7996]], "relaxed_in": "r²SCAN+rVV10", "starting_structure": "a calculated one, made by putting other elements into a structure from the Materials Project or the Crystallography Open Database and relaxing it with the learned potential PET-OMat"}, "values": {"curie_temperature_K": null, "mean_field_temperature_K": null, "curie_weiss_temperature_K": 17, "model_keeps_the_order": false, "magnon_bandwidth_meV": null, "mean_spins_with_what_they_induce_μB": {"Ag": 1.0}, "chief_couplings": [{"pair": "Ag–Ag", "distance_Å": 5.21, "neighbours": 2, "J_meV": 0.07}, {"pair": "Ag–Ag", "distance_Å": 5.29, "neighbours": 2, "J_meV": 1.93}, {"pair": "Ag–Ag", "distance_Å": 5.57, "neighbours": 2, "J_meV": 0.24}, {"pair": "Ag–Ag", "distance_Å": 7.3, "neighbours": 2, "J_meV": -0.06}, {"pair": "Ag–Ag", "distance_Å": 8.74, "neighbours": 2, "J_meV": 0.0}, {"pair": "Ag–Ag", "distance_Å": 8.83, "neighbours": 2, "J_meV": 0.01}, {"pair": "Ag–Ag", "distance_Å": 8.87, "neighbours": 2, "J_meV": 0.03}]}, "ground_state": {"method": "r²SCAN+rVV10", "program": "dft", "energy_above_hull_meV_per_atom": 59, "magnetic_order": "ferromagnetic", "kind_of_order_is_decided_in_this_method": false}, "notes_on_the_results": {"notes": ["They are fitted to E = −Σ J e·e over pairs of unit vectors, so a positive J favours parallel spins. There are 7 couplings, out to 8.9 Å, which take in those of longer bonds. They have as many terms as there are energies, so nothing tests the fit. Divalent silver is like divalent copper, for which KCuF₃ came out over four times too warm, and it has hardly been tested here.", "All of one atom's couplings add up to: Ag +4.46 meV.", "Cooled in UppASD, the model ends in another collinear order, 0.03 meV per spin below this order. That gain is 1.5% of the cooled state's energy. In that state the Ag–Ag pairs at 7.30 Å that are parallel in this order have a mean cosine of −1.00, and the Ag–Ag pairs at 8.87 Å that are parallel in this order have a mean cosine of −1.00.", "In a classical Monte Carlo (UppASD) the cooled state orders at 6.8 K, against 18 K in mean field. Since that state isn't the collinear order that was calculated, neither of its temperatures is given as a value. In one direction its order has next to no stiffness, since its layers or chains are hardly coupled or since couplings cancel, and a lone layer or chain of such spins never quite orders. So the Monte Carlo's figure is only an estimate: the temperature at which the order spreads across the finite sample that was simulated, or across one of its layers. Whether and where the real crystal orders would depend on its anisotropy and on quantum fluctuations, which are left out.", "The remaining notes are on the crystal's structure and ground state.", "The crystal's relaxation began in space group P-3 with 11 atoms in the primitive cell, and didn't keep that symmetry.", "The magnetic order is undecided, since the lowest states are too close to rank with confidence."]}, "run_times": {"this_property": ["r²SCAN+rVV10 single point, 14 runs (22 atoms, spin-polarised): from 14 s to 35 s (both of those: 60 k-points) on 16 vCPUs (Intel Xeon), summing to 4.2 min.", "UppASD, classical Heisenberg Monte Carlo temperature scan with the model's ground state (1 spin and 7 couplings per cell, supercells of some thousands of spins): 26 s on 16 vCPUs (AMD EPYC).", "Together these used 74 vCPU-minutes."]}}